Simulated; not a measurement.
{"formula": "Ca2MgNpN4", "space_group": "I4/mmm", "property": "relaxed structure and formation energy", "method": {"name": "r²SCAN", "program": "dft", "known_error": "On compounds of Pa to Cm in our tests, with or without rVV10, it missed over 50 measured formation enthalpies by 0.07 to 0.08 eV per atom and 147 volumes by 2.2% on average."}, "notes": ["A learned potential took the relaxation's first steps, and DFT finished it. No distortion of lower symmetry was looked for, except any that an order of spins or orbitals brings, so the crystal may be unstable against one.", "The values with spin–orbit coupling rest on a further run, with no atom moved and the spins started along c. All the others leave it out. With Pa to Cm we haven't tested the coupling's effect on the formation energy against measurement, and it can differ much between functionals and between programs.", "The hull is built from a list of measured and predicted phases of these elements, in the same method. Most of those were relaxed by a learned potential and then loosely by DFT, which in a few left the potential's cell as it was.", "In our tests the cohesive energies of Th to Cm missed by up to 1 eV per atom.", "A label such as N1 counts that element's sites, in the structure's order.", "The formation energy is relative to fcc Ca, hcp Mg, α-Np and N₂ molecules.", "Our list of phases has no other structure of this formula, so none was compared.", "A partly filled 5f shell has several states in r²SCAN, and a calculation can end in one that is up to 0.1 eV per atom above the lowest, with another gap and another ranking of the magnetic orders.", "The moments on neptunium are the spins alone, without the orbital moment, which opposes the spin and is usually as large or larger. The real moments on neptunium, and their order, may be quite different, or they may vanish.", "Neptunium has no stable isotope, so this crystal is radioactive.", "With spin–orbit coupling a gap in r²SCAN is usually too narrow, so it needn't be nearer the real one than the gap without.", "r²SCAN can choose the wrong magnetic order, or give one to a crystal that really has none."], "values": {"formation_energy_eV_per_atom": -1.315, "energy_above_hull_meV_per_atom": 46, "cohesive_energy_eV_per_atom": 4.99, "band_gap_eV": 1.51, "gap_is_direct": true, "least_direct_gap_eV": 1.51, "density_g_per_cm3": 5.98, "volume_Å3_per_atom": 13.79, "magnetic_order": "antiferromagnetic", "kind_of_order_is_decided_in_this_method": true, "net_moment_μB_per_formula_unit": 0.0, "formation_energy_with_spin_orbit_eV_per_atom": -1.337, "band_gap_with_spin_orbit_eV": 1.04, "dimensions_of_bonding": 3, "is_polar": false, "nearest_neighbours_Å": {"Np–N": 1.99, "Mg–N": 2.33, "Ca–N": 2.39}, "neighbours": {"Ca": "6 N (4 at 2.39 and 2 at 2.54 Å)", "Mg": "4 N at 2.33 Å [MgN₄ square]", "Np": "6 N (2 at 1.99 and 4 at 2.33 Å, the nearest two 180° apart) [NpN₆ octahedron, uneven bonds]", "N1": "2 Mg at 2.33 Å, 2 Np at 2.33 Å and 2 Ca at 2.54 Å", "N2": "1 Np at 1.99 Å and 4 Ca at 2.39 Å"}, "shortest_distances_of_other_pairs_Å": {"Ca–Ca": 3.29, "Mg–Np": 3.29, "Ca–Mg": 3.45, "Ca–Np": 3.45}, "lowest_mixture_of_other_formulas": [{"formula": "Ca3NpN4", "space_group": "P2/c", "share_of_atoms": 0.667, "formation_energy_eV_per_atom": -1.419, "structure_is_from": "Alexandria"}, {"formula": "Mg3NpN4", "space_group": "I4/mmm", "share_of_atoms": 0.333, "formation_energy_eV_per_atom": -1.246, "structure_is_by_analogy": true}], "energy_above_that_mixture_meV_per_atom": 46}, "structure": {"cell": {"a": 4.66, "c": 10.164}, "sites": [["Ca", "4d", 0, 0.5, 0.25], ["Mg", "2a", 0, 0, 0], ["Np", "2b", 0, 0, 0.5], ["N", "4c", 0, 0.5, 0], ["N", "4e", 0, 0, 0.3046]], "relaxed_in": "r²SCAN", "before_relaxation": {"source": "a calculated one, made by putting other elements into a structure from the Materials Project or the Crystallography Open Database and relaxing it with the learned potential PET-OMat", "space_group": "I4/mmm", "cell": {"a": 4.67, "c": 10.308}, "sites": [["Ca", "4d", 0, 0.5, 0.25], ["Mg", "2a", 0, 0, 0], ["Np", "2b", 0, 0, 0.5], ["N", "4c", 0, 0.5, 0], ["N", "4e", 0, 0, 0.3059]]}}, "notes_on_the_results": {"notes": ["Through its 6 N, Ca shares edges with 4 Ca and 4 Np, and corners with 6 Ca (Ca–N–Ca 153 to 180°) and 4 Mg. Through its 4 N, Mg shares edges with 4 Np, and corners with 8 Ca and 4 Mg (Mg–N–Mg 180°). Through its 6 N, Np shares edges with 8 Ca and 4 Mg, and corners with 4 Np (Np–N–Np 180°).", "Its gap is called direct or indirect in the zone of the magnetic cell, which is twice as large as the crystal's primitive cell and folds its bands. r²SCAN puts the filled 5f levels of neptunium too high and the empty ones too low, so the real gap may be much wider than r²SCAN's."]}, "run_times": {"relaxation_and_ground_state": ["r²SCAN single point, 11 runs: from 3 s (8 atoms, 75 k-points, light settings) to 14 s (8 atoms, 432 k-points, spin-polarised) on 4 vCPUs (AMD EPYC), summing to 1.8 min.", "r²SCAN single point, 4 runs (16 atoms, spin-polarised): from 8 s (32 k-points, light settings) to 34 s (216 k-points) on 16 vCPUs (Intel Xeon), summing to 75 s.", "r²SCAN relaxation (8 atoms, 75 k-points, spin-polarised, 6 steps): 28 s on 4 vCPUs (AMD EPYC).", "r²SCAN relaxation (16 atoms, 216 k-points, spin-polarised, 4 steps): 54 s on 16 vCPUs (AMD EPYC).", "r²SCAN single point with band energies, 2 runs (16 atoms, 216 k-points, spin-polarised): 23 s (bands at 15 k-points) and 41 s (bands at 71 k-points) on 16 vCPUs (AMD EPYC).", "r²SCAN single point with band energies (16 atoms, 36 k-points, bands at 12 k-points, spin-polarised): 35 s on 4 vCPUs (AMD EPYC).", "r²SCAN+SOC single point with band energies, 2 runs (16 atoms, 36 k-points): 59 s (bands at 12 k-points) and 2.2 min (with a search for the band edges over many further k-points) on 16 vCPUs (AMD EPYC).", "Together these used 1.9 vCPU-hours."]}}